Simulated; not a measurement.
{"formula": "Cu10Sn3", "space_group": "P6_3/m", "property": "Mössbauer parameters", "of": {"nucleus": "119Sn"}, "method": {"name": "r²SCAN", "program": "dft", "known_error": "In our tests its isomer shifts missed 27 measured ones by 0.12 mm/s on average, and its splittings were typically a quarter off, and too large for tin(II)."}, "notes": ["The parameters are for atoms at rest. Velocities are for the γ ray of 23.87 keV. The splitting has the sign of eQVzz, for the excited level's tabulated quadrupole moment Q of −132 mb (Stone, IAEA, INDC(NDS)-0833, 2021).", "The isomer shift is against CaSnO₃ or SnO₂, from the density at the nucleus by a straight line that is fitted to the measured shifts of 27 sites. How well it ranks similar crystals hasn't been tested.", "Spin–orbit coupling is left out, which can move the gradients at and beside Sn. In our tests it moved some heavy elements' by next to nothing, and Bi's in Bi₂Se₃ by over half.", "The remaining notes are on the crystal's structure and ground state.", "A measured crystal that otherwise matches it is reported with a distortion to a lower symmetry, which the calculated one lacks.", "r²SCAN puts grey tin, the reference for Sn, about 0.1 eV per atom too far below white tin, the metal (against the real difference in Mehl et al., arXiv:2010.07168). So a metal's formation energy can be about 0.1 eV too high for each Sn atom, as our fit to measured intermetallics also finds, with a wide scatter. That changes its energy above the hull only where elemental Sn is a competing phase."], "structure": {"cell": {"a": 7.275, "c": 7.866}, "sites": [["Cu", "2b", 0, 0, 0], ["Cu", "2c", "1/3", "2/3", 0.25], ["Cu", "4f", "1/3", "2/3", 0.5768], ["Cu", "12i", 0.0277, 0.3572, 0.0837], ["Sn", "6h", 0.3173, 0.2947, 0.25]], "relaxed_in": "r²SCAN", "starting_structure": "a calculated one from the Materials Project"}, "values": {"sites": {"Sn": {"isomer_shift_mm_per_s": 1.53, "quadrupole_splitting_mm_per_s": -0.72, "Vzz_1e21_V_per_m2": 8.64, "asymmetry": 0.03, "Vzz_axis": "at right angles to c"}}}, "ground_state": {"method": "r²SCAN", "program": "dft", "energy_above_hull_meV_per_atom": 31, "magnetic_order": "none"}, "notes_on_the_results": {"notes": ["By Löwdin's projections, Sn's valence shell holds 1.52 s and 3.47 p electrons, of which the p orbital along the axis of Vzz holds 1.09 electrons, and the two across it 1.19 each on average. These counts move charge from anions to cations, so they compare only between sites with like neighbours, and to about 0.03 electron. In our tests an imbalance of under 0.2 electron followed the gradient poorly. In a few test crystals an s electron was worth about +3.6 mm/s of shift, and a p electron −0.4."]}, "run_times": {"this_property": ["r²SCAN single point with electric field gradients, 2 runs (26 atoms): 26 s (6×6×6 k-mesh) and 30 s (7×7×7 k-mesh) on 16 vCPUs (AMD EPYC).", "r²SCAN single point (26 atoms, 7×7×7 k-mesh): 32 s on 16 vCPUs (AMD EPYC).", "Together these used 23 vCPU-minutes."]}}